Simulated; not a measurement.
{"formula": "AgInSeS", "space_group": "I2_12_12_1", "property": "point defect", "of": {"defect": "Se vacancy"}, "method": {"name": "r²SCAN+rVV10 supercell at one k-point, searched from several starting structures in PBEsol, corrected for its size, and set against HSE06's band edges", "program": "VASP 6.6.1, with our DFT code for the band edges and the permittivity, and pydefect 0.10.1 for the correction", "known_error": "Seven anion vacancies' levels were 0.6 eV from measured ones on average; formation energies were 0.5 eV off for Schottky and Frenkel pairs, nearly all in halides, and a like calculation of neutral oxygen vacancies was 0.8 eV off."}, "notes": ["Charges from +2 to −2 were calculated, in a supercell of 48 atoms whose images lie 11.2 Å apart. There, at one mean-value k-point, away from Γ, VASP relaxed 13 defect structures with PBEsol, and then, with r²SCAN+rVV10, the best at each charge that the defect held. A relaxation stops, often at its first step in the second functional, once it is predicted to gain under 4 meV more in the first or 8 meV in the second, and that gain is counted. One that runs out of steps may have up to 50 meV left. The size correction (after Kumagai and Oba) uses a static permittivity taken as 10.3 to 10.7 by axis. In our DFT code's perturbation theory with r²SCAN a polar vibration is too near zero in frequency to fix the permittivity, and that vibration is taken as real and very soft.", "The remaining notes are on the crystal's structure and ground state.", "r²SCAN+rVV10 puts Cu's and Ag's filled d levels too high, so such a compound's gap is typically 0.6 to 1.1 eV too narrow, and can close."], "caution": "Some of these results are doubtful; see the notes after them.", "structure": {"cell": {"a": 5.875, "b": 6.081, "c": 11.544}, "sites": [["Ag", "4c", 0, 0.25, 0.1054], ["In", "4c", 0, 0.25, 0.6253], ["Se", "4a", 0.757, 0, 0.25], ["S", "4b", 0.25, 0.9792, 0]], "relaxed_in": "r²SCAN+rVV10", "starting_structure": "a calculated one from the Materials Project"}, "values": {"host_band_gap_eV": 1.23, "stable_charges": [2, 0], "further_charges_may_be_stable": true, "transition_levels": [{"charges": "+2/0", "above_valence_band_eV": 0.2, "below_conduction_band_eV": 1.04}], "formation_energy_with_fermi_level_at_valence_band_top_eV": {"+2": 1.19, "0": 1.59, "-1": 2.93, "-2": 4.59}, "formation_energy_with_fermi_level_in_mid_gap_eV": 1.59, "growth_for_these_energies": {"favours_the_defect": "most", "chemical_potentials_from_elements_at_0_K_eV": {"Se": -0.37}, "in_equilibrium_with": ["the phases into which the crystal would decompose, in its place", "elemental Ag", "solid Ag₂Se from the Materials Project"]}, "opposite_growth": {"chemical_potentials_from_elements_at_0_K_eV": {"Se": -0.05}, "in_equilibrium_with": ["the phases into which the crystal would decompose, in its place", "solid Ag₂Se from the Materials Project", "solid AgSe₂ (structure by analogy)"], "adds_to_formation_energy_eV": 0.32}}, "ground_state": {"method": "r²SCAN+rVV10", "program": "our DFT code", "energy_above_hull_meV_per_atom": 5, "magnetic_order": "none"}, "notes_on_the_results": {"notes": ["Aligned by the mean electrostatic potential, HSE06's valence-band top lies 0.40 eV below r²SCAN+rVV10's, and its conduction-band bottom 0.23 eV above r²SCAN+rVV10's, whose gap is 0.60 eV with the supercell's settings. Unless it is said below, a deep level stays put while those edges move, so its depth changes by that edge's shift.", "The level (+2/0) takes more than one electron at once, and there the charge +1 lies at most 0.20 eV higher (which is what a free hole adds to the charge of 0), so the size of any negative U isn't known. No negative state was found to be stable in the gap (though the crossing (0/−1) lies only 0.11 eV inside the conduction band).", "At a charge of +2, its 2 nearest In (at first 2.58 Å away) move about 0.85 Å outwards, and its 2 nearest Ag (at first 2.67 Å away) move by 0.4 to 0.7 Å outwards. At a charge of 0, one Ag atom nearby moves 1.1 Å towards the site, and then has 2 S at 2.61 to 2.77 Å, 1 Se at 2.84 Å, 1 Ag at 2.87 Å and 2 In at 3.11 Å, while one other Ag atom moves 0.9 Å towards the site.", "These energies put the crystal 5 meV per atom above its competing phases of other formulas, which is within the functional's error, so it is taken as level with them, which narrows the chemical potentials' range or fixes them.", "That near the valence-band top, and at so high a charge, (+2/0) may not lie in the gap at all, given the error of the correction for the cell's size.", "The level (+2/0) lies inside r²SCAN's own valence band, and would leave the gap if it moved with that edge to HSE06's. Only the nearest neighbours are listed, so longer bonds may be left out."]}, "run_times": {"this_property": ["Our DFT code, r²SCAN single point, 2 runs (8 atoms): 9 s (48 k-points) and 16 s (200 k-points) on 4 vCPUs (AMD EPYC).", "Our DFT code, r²SCAN single point with band energies, 2 runs (8 atoms, 128 k-points): 13 s (bands at 4 k-points) and 28 s (bands at 115 k-points) on 4 vCPUs (AMD EPYC).", "Our DFT code, HSE06 single point with band energies (8 atoms, 75 k-points, bands at 1 k-point): 75 s on 16 vCPUs (AMD EPYC).", "Our DFT code, r²SCAN single point with band energies (8 atoms, 5×5×5 k-mesh, bands at 4 k-points): 16 s on 4 vCPUs (Intel Xeon 6975P-C).", "Our DFT code, r²SCAN DFPT Γ-point phonons, permittivity and Born charges with their ground state (8 atoms, 200 k-points, further k-points of its own for the field's response): 50 s on 16 vCPUs (AMD EPYC).", "Our DFT code, r²SCAN DFPT Γ-point phonons with their ground state (8 atoms, 720 k-points): 64 s on 16 vCPUs (AMD EPYC).", "pydefect, finite-size charge corrections, 17 runs: 2 to 4 s each on 4 vCPUs, summing to 48 s.", "Its runs, timed or not, include those on the perfect crystal, and any on an element, but not those behind its hull of competing phases."]}}